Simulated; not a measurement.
{"series": "Wet etching of Ge(OSiH₃)(SiH₃)₂–SiH₃, with 3 further water molecules", "what_changes": "the etchant", "about": "These values are gathered from the members' own records, and the series may have further members that aren't given here. A pair of members is compared in the methods that have both. The methods disagree on it if two put it in opposite orders, each by more than any stated margin, and it's otherwise too close to tell if one is within that margin. Signs are counted likewise. A percentage is null where the mean size is within the margin. Agreement between methods doesn't show that they're right.", "quantities": [{"quantity": "the free-energy barrier at 25 °C, in kJ/mol, as the largest rise from the separate reactants, their complex or an intermediate", "methods_and_checks": ["Each cluster is a free molecule, whose name gives the bond that breaks after a dash, or as atoms 1 and 2 of its SMILES, and one step's rate isn't a film's etch rate. The functionals' values are def2-TZVPD single points by PySCF 2.15.1, in SMD water unless another continuum is named, on B3LYP-D4's structures, which a learned potential proposed, and with B3LYP-D4's vibrations. Any CCSD(T) is Psi4 1.11's DLPNO, with MP2's correction to the basis limit and ωB97M-V's solvation. The separate reactants are the cluster alone, and the etchant with its waters, each at 1 mol/L but for water, which is pure. Every method's barrier is along the path whose top is the lowest found by ωB97M-V, though it may start from a minimum beside that path, and every method's highest free energy is on that same path, which needn't be the lowest by the other methods. These calculations missed their check against measurements. ωB97M-V's barriers are 13 kJ/mol (17%) off on average for molecules in water, and order 49 of 53 clearly different pairs rightly, but its differences are about as far off as the measured ones are large. Against films' etch rates it's 27 kJ/mol (30%) off for Si, Ge and their compounds, and 44 (54%) too low for metals' oxides. It orders only 24 of 35 clear pairs of films rightly, and wrongly makes nitride faster than silica in dilute HF, and Ge slower than Si in H₂O₂.", {"for": ["OH⁻"], "about": "Water's own path also runs in such a bath, so a barrier above water's doesn't mean that this etchant slows the step."}, {"for": ["H₂O₂, as an oxidant", "HO₂⁻, as an oxidant", "peracetic acid, as an oxidant"], "about": "In our oxidations by peroxides, ωB97M-V is on average 14 kJ/mol (about 12% of the barrier) above CCSD(T) at 100 highest saddles whose O–O is over 1.7 Å, by up to 49, but on average level with it at 292 shorter ones. So a barrier with a long O–O is probably too high, and its choice between two mechanisms with unlike O–O lengths is unreliable."}, {"for": ["H₂O₂, as an oxidant", "HO₂⁻, as an oxidant", "peracetic acid, as an oxidant"], "about": "The products' complex is the lowest oxidised form that was found, which may lie further steps beyond the last saddle."}], "members": [{"member": "water", "note": "Direct.", "ωB97M-V": 165.1, "PBE0-D3(BJ)": 160.6, "r²SCAN-D4": 157.6, "LC-ωPBE-D3(BJ)": 173.3, "ωB97M-V in C-PCM": 171.8}, {"member": "OH⁻", "note": "Associative. Its record lists a doubt.", "ωB97M-V": 94.1, "PBE0-D3(BJ)": 107.5, "r²SCAN-D4": 107.6, "LC-ωPBE-D3(BJ)": 115.8, "ωB97M-V in C-PCM": 97.0}, {"member": "HF", "note": "Direct.", "ωB97M-V": 153.5, "PBE0-D3(BJ)": 154.7, "r²SCAN-D4": 150.5, "LC-ωPBE-D3(BJ)": 162.8, "ωB97M-V in C-PCM": 164.9}, {"member": "F⁻", "note": "Associative.", "ωB97M-V": 144.8, "PBE0-D3(BJ)": 152.1, "r²SCAN-D4": 144.3, "LC-ωPBE-D3(BJ)": 162.9, "ωB97M-V in C-PCM": 137.0}, {"member": "HF₂⁻", "note": "Associative.", "ωB97M-V": 155.3, "PBE0-D3(BJ)": 161.3, "r²SCAN-D4": 148.6, "LC-ωPBE-D3(BJ)": 175.4, "ωB97M-V in C-PCM": 153.9}, {"member": "H₂O₂, as an oxidant", "note": "Oxidation in several steps.", "ωB97M-V": 97.0, "PBE0-D3(BJ)": 95.8, "r²SCAN-D4": 82.3, "LC-ωPBE-D3(BJ)": 123.8, "ωB97M-V in C-PCM": 102.7}, {"member": "HO₂⁻, as an oxidant", "note": "Oxidation in several steps. Its record lists a doubt.", "ωB97M-V": 33.8, "PBE0-D3(BJ)": 38.5, "r²SCAN-D4": 32.1, "LC-ωPBE-D3(BJ)": 68.3, "ωB97M-V in C-PCM": 40.6}, {"member": "peracetic acid, as an oxidant", "note": "Oxidation in several steps.", "ωB97M-V": 84.4, "PBE0-D3(BJ)": 78.4, "LC-ωPBE-D3(BJ)": 100.8, "ωB97M-V in C-PCM": 90.7}]}, {"quantity": "the path's highest free energy above the separate reactants at 25 °C, in kJ/mol", "methods_and_checks": ["Each cluster is a free molecule, whose name gives the bond that breaks after a dash, or as atoms 1 and 2 of its SMILES, and one step's rate isn't a film's etch rate. The functionals' values are def2-TZVPD single points by PySCF 2.15.1, in SMD water unless another continuum is named, on B3LYP-D4's structures, which a learned potential proposed, and with B3LYP-D4's vibrations. Any CCSD(T) is Psi4 1.11's DLPNO, with MP2's correction to the basis limit and ωB97M-V's solvation. The separate reactants are the cluster alone, and the etchant with its waters, each at 1 mol/L but for water, which is pure. Every method's barrier is along the path whose top is the lowest found by ωB97M-V, though it may start from a minimum beside that path, and every method's highest free energy is on that same path, which needn't be the lowest by the other methods. These calculations missed their check against measurements. ωB97M-V's barriers are 13 kJ/mol (17%) off on average for molecules in water, and order 49 of 53 clearly different pairs rightly, but its differences are about as far off as the measured ones are large. Against films' etch rates it's 27 kJ/mol (30%) off for Si, Ge and their compounds, and 44 (54%) too low for metals' oxides. It orders only 24 of 35 clear pairs of films rightly, and wrongly makes nitride faster than silica in dilute HF, and Ge slower than Si in H₂O₂.", {"for": ["OH⁻"], "about": "Water's own path also runs in such a bath, so a barrier above water's doesn't mean that this etchant slows the step."}, {"for": ["H₂O₂, as an oxidant", "HO₂⁻, as an oxidant", "peracetic acid, as an oxidant"], "about": "In our oxidations by peroxides, ωB97M-V is on average 14 kJ/mol (about 12% of the barrier) above CCSD(T) at 100 highest saddles whose O–O is over 1.7 Å, by up to 49, but on average level with it at 292 shorter ones. So a barrier with a long O–O is probably too high, and its choice between two mechanisms with unlike O–O lengths is unreliable."}, {"for": ["H₂O₂, as an oxidant", "HO₂⁻, as an oxidant", "peracetic acid, as an oxidant"], "about": "The products' complex is the lowest oxidised form that was found, which may lie further steps beyond the last saddle."}], "members": [{"member": "water", "ωB97M-V": 165.1, "PBE0-D3(BJ)": 160.6, "r²SCAN-D4": 157.6, "LC-ωPBE-D3(BJ)": 173.3, "ωB97M-V in C-PCM": 171.8}, {"member": "OH⁻", "ωB97M-V": 94.1, "PBE0-D3(BJ)": 107.5, "r²SCAN-D4": 107.6, "LC-ωPBE-D3(BJ)": 115.8, "ωB97M-V in C-PCM": 97.0}, {"member": "HF", "ωB97M-V": 153.5, "PBE0-D3(BJ)": 154.7, "r²SCAN-D4": 150.5, "LC-ωPBE-D3(BJ)": 162.8, "ωB97M-V in C-PCM": 164.9}, {"member": "F⁻", "ωB97M-V": 144.8, "PBE0-D3(BJ)": 152.1, "r²SCAN-D4": 144.3, "LC-ωPBE-D3(BJ)": 162.9, "ωB97M-V in C-PCM": 137.0}, {"member": "HF₂⁻", "ωB97M-V": 155.3, "PBE0-D3(BJ)": 161.3, "r²SCAN-D4": 148.6, "LC-ωPBE-D3(BJ)": 175.4, "ωB97M-V in C-PCM": 153.9}, {"member": "H₂O₂, as an oxidant", "ωB97M-V": 97.0, "PBE0-D3(BJ)": 95.8, "r²SCAN-D4": 82.3, "LC-ωPBE-D3(BJ)": 123.8, "ωB97M-V in C-PCM": 102.7}, {"member": "HO₂⁻, as an oxidant", "ωB97M-V": 33.8, "PBE0-D3(BJ)": 38.5, "r²SCAN-D4": 32.1, "LC-ωPBE-D3(BJ)": 68.3, "ωB97M-V in C-PCM": 40.6}, {"member": "peracetic acid, as an oxidant", "ωB97M-V": 84.4, "PBE0-D3(BJ)": 78.4, "LC-ωPBE-D3(BJ)": 100.8, "ωB97M-V in C-PCM": 90.7}]}, {"quantity": "the free energy of the whole reaction with the neutral reagent, between separate molecules with no explicit water at 25 °C, in kJ/mol", "methods_and_checks": ["Each cluster is a free molecule, whose name gives the bond that breaks after a dash, or as atoms 1 and 2 of its SMILES, and one step's rate isn't a film's etch rate. The functionals' values are def2-TZVPD single points by PySCF 2.15.1, in SMD water unless another continuum is named, on B3LYP-D4's structures, which a learned potential proposed, and with B3LYP-D4's vibrations. Any CCSD(T) is Psi4 1.11's DLPNO, with MP2's correction to the basis limit and ωB97M-V's solvation. The separate reactants are the cluster alone, and the etchant with its waters, each at 1 mol/L but for water, which is pure.", "Against eight measured equilibria, ωB97M-V's net reactions are 28 kJ/mol (109%) too favourable for the four in which HF replaces a borate's OH, and 6 (47%) off on average for the rest.", {"for": ["HF"], "about": "Against the NBS tables (Wagman et al., J. Phys. Chem. Ref. Data 11, Suppl. 2, 1982), ωB97M-V in SMD hydrates a lone HF 14 kJ/mol (43%) too weakly, and a water 4 kJ/mol (16%) too strongly, which by itself makes the side with HF too high."}], "members": [{"member": "water", "ωB97M-V": -24.8, "PBE0-D3(BJ)": -7.5, "r²SCAN-D4": -21.0, "LC-ωPBE-D3(BJ)": -13.6, "CCSD(T)": -17.3, "ωB97M-V in C-PCM": -26.1}, {"member": "HF", "ωB97M-V": -55.4, "PBE0-D3(BJ)": -35.5, "r²SCAN-D4": -52.0, "LC-ωPBE-D3(BJ)": -42.8, "CCSD(T)": -43.5, "ωB97M-V in C-PCM": -54.7}, {"member": "H₂O₂, as an oxidant", "ωB97M-V": -439.0, "PBE0-D3(BJ)": -415.9, "r²SCAN-D4": -428.9, "LC-ωPBE-D3(BJ)": -431.2, "CCSD(T)": -445.0, "ωB97M-V in C-PCM": -438.9}, {"member": "peracetic acid, as an oxidant", "ωB97M-V": -442.3, "PBE0-D3(BJ)": -416.9, "r²SCAN-D4": -422.7, "LC-ωPBE-D3(BJ)": -435.6, "CCSD(T)": -445.7, "ωB97M-V in C-PCM": -440.3}], "agreement": {"margin": 4.0, "all methods": {"on_each_member's_sign": {"agree": 4, "disagree": 0}, "on_each_pair's_order": {"agree": 5, "disagree": 1}}, "PBE0-D3(BJ) against ωB97M-V": {"on_each_member's_sign": {"agree": 4, "disagree": 0}, "on_each_pair's_order": {"agree": 5, "disagree": 0, "too_close_to_tell": 1}, "mean_difference": 21.4, "mean_absolute_difference_as_percent_of_the_mean_size": 8.9, "mean_absolute_difference_in_changes_between_members_as_percent_of_their_mean_size": 1.7}, "r²SCAN-D4 against ωB97M-V": {"on_each_member's_sign": {"agree": 4, "disagree": 0}, "on_each_pair's_order": {"agree": 5, "disagree": 0, "too_close_to_tell": 1}, "mean_difference": 9.23, "mean_absolute_difference_as_percent_of_the_mean_size": 3.8, "mean_absolute_difference_in_changes_between_members_as_percent_of_their_mean_size": 3.4}, "LC-ωPBE-D3(BJ) against ωB97M-V": {"on_each_member's_sign": {"agree": 4, "disagree": 0}, "on_each_pair's_order": {"agree": 5, "disagree": 0, "too_close_to_tell": 1}, "mean_difference": 9.58, "mean_absolute_difference_as_percent_of_the_mean_size": 4.0, "mean_absolute_difference_in_changes_between_members_as_percent_of_their_mean_size": 1.3}, "CCSD(T) against ωB97M-V": {"on_each_member's_sign": {"agree": 4, "disagree": 0}, "on_each_pair's_order": {"agree": 5, "disagree": 0, "too_close_to_tell": 1}, "mean_difference": 2.5, "mean_absolute_difference_as_percent_of_the_mean_size": 3.0, "mean_absolute_difference_in_changes_between_members_as_percent_of_their_mean_size": 3.9}, "ωB97M-V in C-PCM against ωB97M-V": {"on_each_member's_sign": {"agree": 4, "disagree": 0}, "on_each_pair's_order": {"agree": 5, "disagree": 0, "too_close_to_tell": 1}, "mean_difference": 0.375, "mean_absolute_difference_as_percent_of_the_mean_size": 0.4, "mean_absolute_difference_in_changes_between_members_as_percent_of_their_mean_size": 0.6}}}]}